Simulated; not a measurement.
{"formula": "RbBO2", "space_group": "R-3c", "property": "relaxed structure and ground state", "method": {"name": "vdW-DF-cx", "program": "VASP 6.6.1", "in_general": "The crystal is relaxed with density functional theory in VASP, a plane-wave PAW code, using vdW-DF-cx, a nonlocal van der Waals functional, with spin. DFT starts from a learned potential's guess (PET-MAD or PET-OMat) where that lies near the starting structure, and from the starting structure too where the guess goes far. A few collinear magnetic orders are tried wherever a moment survives, and the relaxation keeps the starting symmetry unless such an order lowers it. All this is at 0 K, for perfectly ordered crystals, without zero-point energy, spin–orbit coupling or a Hubbard U. VASP gives the energies, forces and stresses, and our own optimiser moves the atoms and the cell, with the stress corrected for the finite cutoff."}, "values": {"volume_Å3_per_atom": 15.99, "density_g_per_cm3": 3.33, "formation_energy_eV_per_atom": -2.346, "band_gap_eV": 4.23, "least_direct_gap_eV": 4.23, "magnetic_order": "none"}, "structure": {"cell": {"a": 13.223, "c": 7.604}, "sites": [["Rb", "18e", 0.4406, 0, 0.25], ["B", "18e", 0.11, 0, 0.25], ["O", "18e", 0.2102, 0, 0.25], ["O", "18e", 0.8947, 0, 0.25]], "relaxed_in": "vdW-DF-cx", "starting_structure": "a measured one from the Crystallography Open Database", "before_relaxation": {"space_group": "R-3c", "cell": {"a": 13.157, "c": 7.743}, "sites": [["Rb", "18e", 0.4382, 0, 0.25], ["B", "18e", 0.1092, 0, 0.25], ["O", "18e", 0.2091, 0, 0.25], ["O", "18e", 0.8954, 0, 0.25]]}}, "measured": ["Measured at an unlisted temperature: a = 13.157 Å and c = 7.743 Å (Schmid and Schnick, Acta Crystallographica C, 2004; COD 2014187). The relaxed volume is 0.8% smaller. In the measured cell, the relaxed fractional coordinates put every atom within 0.04 Å of its measured place."], "notes_on_the_results": {"notes": ["Relaxed RbBO₂: space group R-3c, 24 atoms in the primitive cell, 15.99 Å³ per atom, 3.33 g/cm³", "Neighbours: Rb has 7 O at 2.89 to 3.05 Å. B has 3 O (1 at 1.32 and 2 at 1.42 Å). O1 has 1 B at 1.32 Å and 5 Rb (2 at 2.89, 2 at 2.96 and 1 at 3.05 Å). O2 has 2 B at 1.42 Å (124° apart) and 2 Rb at 2.90 Å. The shortest Rb–B distance is 3.23 Å and Rb–Rb 3.53 Å.", "Formation energy: −2.346 eV per atom, from bcc Rb (space group Im-3m), α-rhombohedral B (space group R-3m) and O₂ molecules.", "Magnetism: no moments survive from a start with parallel spins.", "Band gap (vdW-DF-cx): 4.23 eV, direct, at Γ."]}, "run_times": {"this_calculation": ["The learned potential PET-MAD, first guess at the structure, which DFT may not use (24 atoms): 9 s on 4 vCPUs (AMD EPYC).", "VASP, vdW-DF-cx single point, 2 runs (24 atoms): 77 s (3×3×3 k-mesh, spin-polarised, light settings) and 92 s (4×4×4 k-mesh) on 32 vCPUs (Intel Xeon).", "The learned potential PET-OMat, finite-difference Hessian to precondition DFT's relaxation (24 atoms): 8 s on 4 vCPUs (Intel Xeon).", "VASP, vdW-DF-cx relaxation (24 atoms, 3×3×3 k-mesh, 4 steps): 2.9 min on 32 vCPUs (AMD EPYC).", "VASP, vdW-DF-cx single point with band energies (24 atoms, 3×3×3 k-mesh, bands at 47 k-points): 2.5 min on 32 vCPUs (Intel Xeon).", "Together these used 4.4 vCPU-hours."]}}